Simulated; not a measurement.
{"formula": "Nb3V3Pt2", "space_group": "R32", "property": "Bader charges", "method": {"name": "r²SCAN, with Bader's analysis of the density", "program": "our DFT code", "known_error": "In our tests on over 100 crystals, our DFT code's and VASP's mean charges of an element differed by 0.01 e in the median, and by about 0.3 e at most, in perchlorates, where our DFT code's match a calculation with all the electrons."}, "notes": ["A Bader charge is not an oxidation state: in a salt it's usually smaller, and in an alloy it also counts how the atoms share the space.", "Our own script averages the atoms' charges, and gives any maximum of the density on a bond between two like atoms of a non-metal or metalloid to those atoms.", "Electrons between the atoms, as in an electride, count as an atom's unless the density has a maximum there.", "The values leave out spin–orbit coupling.", "The remaining notes are on the crystal's structure and ground state.", "A non-collinear magnetic order, of which none was calculated, may be lower.", "r²SCAN can give a metal moments that are too large, or that the real one lacks, and can choose the wrong order."], "values": {"mean_charges_e": {"Nb": 0.71, "V": 0.76, "Pt": -2.2}, "mean_basin_volumes_Å3": {"Nb": 15.0, "V": 11.4, "Pt": 23.1}}, "structure": {"cell": {"a": 7.058, "c": 8.715}, "sites": [["Nb", "9d", 0.2569, 0, 0], ["V", "9e", 0.7583, 0, 0.5], ["Pt", "6c", 0, 0, 0.2488]], "relaxed_in": "r²SCAN", "starting_structure": "a calculated one from the Open Quantum Materials Database"}, "ground_state": {"method": "r²SCAN", "program": "our DFT code", "energy_above_hull_meV_per_atom": 29, "magnetic_order": "ferrimagnetic"}, "run_times": {"this_property": ["Our DFT code, r²SCAN single point with Bader charges (8 atoms, 700 k-points, spin-polarised): 1.9 min on 16 vCPUs (AMD EPYC)."]}}